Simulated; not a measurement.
{"formula": "CaMg14NiO16", "space_group": "P4/mmm", "property": "magnetic ordering temperature, exchange couplings and magnons", "method": {"name": "r²SCAN linear response, with a classical Monte Carlo", "program": "The DFT code and UppASD 6.0.2"}, "notes": ["The spins are turned slightly, with all the electrons free to relax, and the energy is mapped on E = −Σ J e·e over pairs of unit vectors, so a positive J favours parallel spins.", "The response leaves out the U with which the crystal was relaxed.", "The Curie–Weiss temperature is much rougher than an ordering temperature, and can have the wrong sign where couplings compete.", "A coupling's neighbours are the number of such pairs that an atom of its first site has, on average.", "With the same couplings, quantum spins S would have mean-field and Curie–Weiss temperatures (S + 1)/S times as large as these classical ones.", "The remaining notes are on the crystal's structure and ground state.", "In our tests on oxides of divalent Mn or Ni, the gap in r²SCAN with a U was mostly too narrow, by up to 1.8 eV.", "r²SCAN+U can choose the wrong magnetic order, or give one to a crystal that really has none."], "caution": "Some of these results are doubtful; see the notes after them.", "structure": {"cell": {"a": 8.487, "c": 4.268}, "sites": [["Ca", "1a", 0, 0, 0], ["Mg", "2f", 0, 0.5, 0], ["Mg", "4j", 0.254, 0.254, 0], ["Mg", "4m", 0.256, 0, 0.5], ["Mg", "4o", 0.2519, 0.5, 0.5], ["Ni", "1c", 0.5, 0.5, 0], ["O", "1b", 0, 0, 0.5], ["O", "1d", 0.5, 0.5, 0.5], ["O", "2e", 0, 0.5, 0.5], ["O", "4k", 0.2505, 0.2505, 0.5], ["O", "4l", 0.264, 0, 0], ["O", "4n", 0.2517, 0.5, 0]], "relaxed_in": "r²SCAN+U (U = 2.4 eV on Ni)", "starting_structure": "a calculated one from the Alexandria database"}, "values": {"neel_temperature_K": null, "mean_field_temperature_K": 220, "curie_weiss_temperature_K": -207, "model_keeps_the_order": true, "magnon_bandwidth_meV": 60, "fastest_magnon_speed_km_per_s": 39, "mean_spins_with_what_they_induce_μB": {"Ni": 1.95}, "chief_couplings": [{"pair": "Ni–Ni", "distance_Å": 4.27, "neighbours": 2, "spins": "opposed", "J_meV": -27.6}, {"pair": "Ni–Ni", "distance_Å": 8.54, "neighbours": 2, "spins": "parallel", "J_meV": 0.9}]}, "ground_state": {"method": "r²SCAN+U", "program": "dft", "energy_above_hull_meV_per_atom": 38, "magnetic_order": "antiferromagnetic"}, "notes_on_the_results": {"notes": ["In this calculation it is an insulator.", "All of one atom's couplings add up to: Ni +56.8 meV. In such a sum each counts as positive where it favours this order. The model fades them out between 7 and 14 Å, and each sum is of the faded ones, though the chief couplings are given whole. In the model, parallel spins lie 55 meV per spin above this order, with the structure held.", "This order isn't quite stable in the model, but cooling it in UppASD finds nothing that is lower by a thousandth of its energy.", "In a classical Monte Carlo (UppASD) it orders at 6.8 K, against 220 K in mean field. Its couplings of over a twentieth of the strongest join the spins only into chains. The Monte Carlo's figure then rests on what little holds the order together, and on the shape of the sample that was simulated, so it isn't given as a value. Whether and where the real crystal orders would also depend on quantum fluctuations and on the anisotropy, which is left out.", "The magnons are from linear spin-wave theory without anisotropy. The long waves' speed in the slowest direction couldn't be settled.", "The response is on a k-mesh of 36 points, with a smearing of 0.05 eV.", "For Cr, Mn, Fe and Ni, r²SCAN's couplings are usually too strong (judging by Alaei et al., arXiv:2504.15764). Classical spins order too low, which partly hides that in the temperature."]}, "run_times": {"this_property": ["r²SCAN single point (64 atoms, 36 k-points, spin-polarised, light settings): 36 s on 16 vCPUs (Intel Xeon).", "r²SCAN single point with exchange couplings (64 atoms, 36 k-points, spin-polarised): 2.3 min on 16 vCPUs (Intel Xeon).", "UppASD, classical Heisenberg Monte Carlo temperature scan with the model's ground state and spin waves (2 spins and 38 couplings per cell, supercells of some thousands of spins): 3.0 min on 2 vCPUs (AMD EPYC).", "Together these used 52 vCPU-minutes."]}}